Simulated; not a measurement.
{"formula": "Ag3SbTe3", "space_group": "R-3", "property": "band gap", "method": {"name": "HSE06, without phonons or spin–orbit coupling, but for the values that name the coupling", "program": "dft", "known_error": "In our tests on 80 compounds of Cu or Ag, HSE06 missed the measured gap by 0.35 eV on average, and was usually too narrow."}, "notes": ["HSE06's band edges were sought on its k-mesh, at points where the ground state's bands lie at or near their edges, and where its own levels pointed to a narrower gap. So a place that symmetry doesn't fix is usually taken from those bands, and is only rough.", "The change that spin–orbit coupling makes to the gap is from HSE06 made self-consistent with it.", "Coordinates of k are in the reciprocal axes of the conventional cell."], "values": {"band_gap_eV": 0.92, "gap_type": "indirect", "valence_top_at": "near k = (0.01, 0.2, 0.63)", "conduction_bottom_at": "near k = (0.2, 0.17, 0.18)", "least_direct_gap_eV": 1.14, "least_direct_gap_at": "near k = (0.02, 0.5, 0.7)", "band_gap_with_spin_orbit_eV": 0.84, "least_direct_gap_with_spin_orbit_eV": 1.09}, "structure": {"cell": {"a": 7.657, "c": 22.46}, "sites": [["Ag", "18f", 0.0087, 0.3643, 0.3655], ["Sb", "6c", 0, 0, 0.1686], ["Te", "18f", 0.0008, 0.68, 0.4273]], "relaxed_in": "r²SCAN+rVV10", "starting_structure": "a calculated one from the Alexandria database"}, "ground_state": {"method": "r²SCAN+rVV10", "program": "dft", "energy_above_hull_meV_per_atom": 36, "band_gap_eV": 0.65, "band_gap_with_spin_orbit_eV": 0.59, "magnetic_order": "none"}, "notes_on_the_results": {"notes": ["At their nearest, the two edges' k-points lie 0.21 Å⁻¹ apart."]}, "run_times": {"this_property": ["HSE06 single point with band energies, 2 runs (14 atoms): 27 s (16 k-points, bands at 3 k-points) and 42 s (50 k-points, bands at 9 k-points) on 16 vCPUs (AMD EPYC).", "HSE06 single point (14 atoms, 50 k-points): 67 s on 16 vCPUs (AMD EPYC 9R45).", "HSE06+SOC single point with band energies (14 atoms, 16 k-points, bands at 3 k-points): 2.8 min on 32 vCPUs (AMD EPYC).", "Together these used 2.1 vCPU-hours."]}}